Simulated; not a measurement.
{"step": "AlH3(N(CH3)3)* → AlH3* + N(CH3)3*", "covered_by": "Br*, 10 in the cell, or 7.3 a nm²", "face": "γ-TiAl(110)", "about": "Part of a network of reactions for the thermal atomic layer deposition of TiAl on itself. The slab was cut from the crystal at rev-vdW-DF2's lattice (a = 2.808, c = 4.064 Å), and is 8.4 Å thick, with its lowest 57% of atoms held and Al outermost. Its indices are those of the usual four-atom cell, whose a is √2 times that one. In rev-vdW-DF2 it had the lowest surface energy, by only 1 to 3%, of 8 endings of 5 low-index faces that aren't polar, each in its smallest cell, at chemical potentials midway between those of the film's equilibria with its two neighbouring solids. In rev-vdW-DF2's tests of this slab with Cl, CO and an adatom, a finer k-mesh than the energies' moved an energy of adsorption by up to 0.02 eV (1.3%), a wider cell (where the site was the same) by 0.02 eV (1.4%), and more held layers by 0.09 eV (6.0%), where the percentages are of those energies' mean size. The film is taken to be this form of the crystal, though it may grow in another, or be amorphous. The clean slab has no moment in rev-vdW-DF2, but r²SCAN+rVV10 has a magnetic state that is 5 meV an atom lower, which isn't used.", "method": "Plane-wave PAW DFT in our DFT code. rev-vdW-DF2 made the structures and vibrations, from starts that learned potentials proposed, and r²SCAN+rVV10, optB88-vdW and RPBE are single points on those structures. optB88-vdW is close kin to rev-vdW-DF2, so their agreement shows little. RPBE has no dispersion, so it binds large fragments too weakly, to the slab and to each other. A star marks what is adsorbed. Energies are electronic, with no zero-point energy unless they say so. PET-MAD ran with D3 dispersion. The slab is Al48Ti36, with its lowest 48 atoms held, in a cell of 1.37 nm² by 27.5 Å, with a dipole correction. Its k-mesh is 2×2 shifted for structures and 3×3 for energies, which are extrapolated from a Gaussian smearing of 0.2 eV. Each energy had a search for lower electronic states. rev-vdW-DF2's also tested for a magnet, and the other methods have spin only where it found one. In a bond or a structure the slab's atoms are marked (s) and the layer's (l), and z is from the slab's highest atom under the layer alone. Atoms count as bonded within 1.22 times the sum of their covalent radii plus 0.1 Å, and hollows of different stacking aren't told apart. Wavenumbers are with the slab held still, so by the reduced mass the stretch of a bond to one of its atoms is too low, by up to about half where that atom is much the lighter. The layer is held still too, so the stretch of a heavy atom's bond to one of its light atoms can be several times too low. The layer's copies are spectators, and whatever the equation names is added to them. Every structure has that same count, which stay whole on the slab but are arranged anew, and its energy is taken against the layer alone, as its own search arranged it, which needn't be the lowest way. What is added can squeeze the spectators into the rest of a small cell, which can cost more than on a wide face at this coverage. Only a metal atom that is added, bare or in a complex, may bond to spectators, and not if one of its ligands is their like. Any other bond to one counts as another species, and so as another step. Whether such a layer would form, or last at a process's temperature, isn't tested here. Each reactant and product is at its lowest found, in a cell of its own with the whole layer. But AlH3(N(CH3)3)* was sought by landing the free molecule, so a lower form may lie behind a barrier. A path may pass through such a form, and the values still count from the given one.", "the_layer_alone_in_rev-vdW-DF2": {"copies_by_their_bonds": {"Br to 2 Al": 4, "Br to 1 Al": 3, "Br to 1 Al and 2 Ti": 2, "Br to 1 Al and 1 Ti": 1}, "it_rebuilds_the_face": "It moves atoms of the slab by up to about 1.3 Å."}, "search": "The learned potential PET-MAD began 36 scans and 80 guesses with the bonds half made, tried tops in 96 further arrangements of the spectators, and refined the lowest. DFT tried 2 of its lowest paths, and a lower one may exist. Moves between sites, of the spectators too, are taken to be faster than the step.", "known_errors": ["Against 15 barriers of small molecules on Ru, Rh, Ir and NiAl, derived from measurements (three are those of functionals that match molecular beams, one of them RPBE), the mean absolute error was 0.41 eV (46% of the mean size) in rev-vdW-DF2, 0.50 (55%) in r²SCAN+rVV10, 0.35 (39%) in optB88-vdW and 0.16 (18%) in RPBE. On average rev-vdW-DF2 put the 7 from the gas 0.56 eV (77%) too low, the 5 splittings on the surface 0.29 eV (31%) too low and the 3 recombinations 0.28 eV (22%) too high. In rev-vdW-DF2, 29 differences between them of over 0.2 eV (0.87 on average) were 58% off, and 86% had the right sign. So rev-vdW-DF2 missed our pass mark (0.2 eV and 25%, with differences under 50% off and 85% right in sign). RPBE met it. Trends between faces are barely tested. No measured case had a halogen, a precursor or a large ligand, or was on Mo or a silicide.", "In all 26 whole reactions that were checked against tabulated enthalpies (of metal halides, carbonyls and RuO₄), all four methods put the way from the gaseous precursor to the film too far uphill, by a mean 1.6 to 1.9 eV a molecule (47% to 57% of the mean size). Their spread doesn't show this error, and how it's shared among the steps is unknown.", "That check is of clean faces. Among spectators only two values were checked, water's binding among O on Ru and CO's barrier to burning among O on Rh (with 0.44 of a layer, against the measured 0.5), and the mean absolute error was 0.18 eV (20% of the mean size) in rev-vdW-DF2, 0.33 (37%) in r²SCAN+rVV10, 0.18 (21%) in optB88-vdW and 0.27 (30%) in RPBE. These are too few for a pass.", "A lower arrangement may exist. A fragment that is no step's reactant has seldom had such a start.", "Of 161 random states and tops on covered faces, a search twice as long from another seed found one lower by over 0.1 eV for 29 (18%), by 1.12 eV at most, and only a higher one for 25. It found one for 1 of the 2 that had none.", "In 14 random cases with no spin in the narrower cells, VASP's r²SCAN+rVV10 gave the saddles' heights over their two ends within 0.008 eV of this program's on average (1.0% of their mean size), and 0.04 eV at worst."], "outcome": "The top is a saddle that was converged on DFT's forces, with a negative curvature along its mode. DFT relaxations from its two sides gave the structures before and after it. Those could stop at 0.05 eV/Å, so either may be a shelf and no true minimum.", "top_above_the_reactants_eV": {"covered": {"r²SCAN+rVV10": 1.25, "optB88-vdW": 1.21, "RPBE": 1.05}, "clean": {"rev-vdW-DF2": 1.01, "r²SCAN+rVV10": 1.14, "optB88-vdW": 0.97, "RPBE": 0.82}}, "top_above_the_free_molecule_eV": {"covered": {"r²SCAN+rVV10": -1.0, "optB88-vdW": -0.84, "RPBE": 0.26, "signs": "differ, but only by RPBE's"}, "clean": {"rev-vdW-DF2": -0.89, "r²SCAN+rVV10": -1.02, "optB88-vdW": -0.85, "RPBE": -0.22}}, "rise_of_the_top_from_the_clean_face_eV": {"optB88-vdW": 0.01, "RPBE": 0.47, "signs": "too near zero to tell"}, "rates": {"about": "By transition-state theory, at kT/h over the highest in free energy of the top and the two sides, with no tunnelling, diffusion or count of equivalent paths. Where two fragments meet, a constant is per site, and is to be multiplied by both coverages. The adsorbate's atoms vibrate harmonically on a rigid slab, with imaginary modes and those under 50 cm⁻¹ raised to that, which understates the entropy of what is loosely bound. They leave out the layer's own vibrations and the entropy of its arrangements. The products apart have no energy here, so no rise to them is counted.", "°C": [200, 300, 400], "forward": {"rev-vdW-DF2_zero_point_change_to_the_top_eV": -0.08, "rev-vdW-DF2_prefactor_over_the_top_at_300_°C_per_s": "7.7e+12", "log10_rate_constant_per_s": {"rev-vdW-DF2": [2.3, 4.2, 5.5], "r²SCAN+rVV10": [0.3, 2.6, 4.1], "optB88-vdW": [0.8, 3.0, 4.5], "RPBE": [2.5, 4.4, 5.7], "range": [2.2, 1.8, 1.6], "range_without_RPBE": [2.0, 1.6, 1.4]}}, "from_the_gas": {"about": "Of an ideal gas that is trapped at every collision, and then either leaves or takes this step, on 15 sites a nm². It assumes a free way to where the path begins, which may be a ready hole in the layer, so the real chance may be orders of magnitude lower.", "collisions_per_site_and_s_at_10_Pa": [8600.0, 7800.0, 7200.0], "log10_chance_per_collision_if_the_way_in_is_free": {"rev-vdW-DF2": [0.0, 0.0, 0.0], "r²SCAN+rVV10": [0.0, 0.0, 0.0], "optB88-vdW": [0.0, 0.0, -0.1], "RPBE": [-8.5, -7.9, -7.4], "range": [8.5, 7.9, 7.4], "range_without_RPBE": [0.0, 0.0, 0.1]}}}, "in_rev-vdW-DF2": {"apart": {"AlH3(N(CH3)3)*": "Al to 3 Al; H to 1 Al (×3); Al to a spectator's Br"}, "along_the_path": {"before": {"eV_against_the_top_on_the_structures_mesh": -0.37, "parting_Al1–N6_Å": 2.15, "bonded": "Al to 1 Al and 2 Ti; H to 1 Al and 1 Ti (×2); H to 1 Al; Al to a spectator's Br"}, "top": {"eV_against_the_top_on_the_structures_mesh": 0.0, "parting_Al1–N6_Å": 3.38, "bonded": "Al to 2 Al and 2 Ti; H to 1 Al and 1 Ti (×2); H to 1 Al; Al to a spectator's Br"}, "after": {"eV_against_the_top_on_the_structures_mesh": -0.07, "parting_Al1–N6_Å": 4.04, "bonded": "Al to 2 Al and 2 Ti; H to 1 Al and 1 Ti (×2); H to 1 Al; Al to a spectator's Br"}}, "at_the_top": {"bonds_to_the_slab_Å": {"Al1–Al(s)": [2.74, 3.07], "Al1–Ti(s)": [2.78, 2.78], "H15–Al(s)": [1.87], "H15–Ti(s)": [1.89], "H16–Al(s)": [1.79], "H17–Al(s)": [1.82], "H17–Ti(s)": [1.84]}, "own_bonds_Å": {"C2–N6": 1.46, "N6–C7": 1.46, "N6–C11": 1.46, "Al1–H15": 1.83, "Al1–H16": 1.7, "Al1–H17": 1.81}, "bader_charge_e": -0.88, "bader_charges_e": {"Al1": 1.55, "C2": 0.32, "N6": -0.96, "C7": 0.32, "C11": 0.33}, "work_function_eV": {"the_layer_alone": 5.24, "with_it": 4.87}, "wavenumbers_cm-1": "51 65 74 87 114 148 185 250 256 271 292 299 407 421 424 483 616 672 819 1011 1012 1017 1029 1080 1082 1134 1171 1208 1229 1241 1251 1356 1386 1388 1424 1425 1430 1433 1451 1455 1457 1527 2840 2845 2854 2967 2989 2998 3018 3040 3047", "to_the_nearest_spectators_Å": ["Al1–Br(l) 2.47", "H5–Br(l) 2.86", "H14–Br(l) 2.96"], "structure_Å": "Al1 0.00 0.00 0.43; C2 -0.71 -2.36 3.82; H3 -1.62 -2.56 3.24; H4 -0.93 -2.60 4.89; H5 0.08 -3.04 3.47; N6 -0.29 -0.97 3.65; C7 0.91 -0.74 4.46; H8 0.73 -1.00 5.52; H9 1.74 -1.35 4.08; H10 1.20 0.32 4.41; C11 -1.35 -0.07 4.07; H12 -1.58 -0.17 5.15; H13 -1.06 0.98 3.87; H14 -2.27 -0.28 3.51; H15 -0.32 -1.71 -0.12; H16 -1.50 0.17 1.20; H17 -0.36 1.59 -0.35; Ti(s) 0.44 -1.53 -1.84; Ti(s) 0.27 1.23 -2.04; Al(s) -3.05 0.37 0.32; Al(s) 2.48 -0.09 -0.72; Al(s) -1.35 -3.19 -0.64; Al(s) -1.79 2.64 -0.72; Br(l) 1.66 1.24 1.79; Br(l) 2.46 -3.10 1.88; Br(l) -4.19 1.53 2.17"}}, "doubts": ["The barrier to getting through the layer from the gas has no estimate here, and may be what limits this step.", "Some of these results are doubtful; see the notes after them."], "notes_on_the_results": {"doubts": ["AlH3(N(CH3)3)*, with the layer, moves an atom of the slab by about 1.85 Å, so it doesn't simply lie on the face as that was cut.", "In rev-vdW-DF2 1 of 6 starts of AlH3(N(CH3)3)* didn't stay as they were. The lowest of those moved an atom of the surface by 1.9 Å, 0.35 eV above the given state.", "On PET-MAD 20 of 112 starts of AlH3(N(CH3)3)* broke up, so it may split where it reaches the slab, as most of those starts put it in a ready hole in the layer. Its state is only the lowest that stayed whole.", "On a rigid slab the saddle has no imaginary mode, so its lowest one is left out of the rates.", "The top, with the layer, moves an atom of the slab by about 1.72 Å, so it doesn't simply lie on the face as that was cut."]}, "run_times": ["a search for a fragment's layers with the learned potential PET-MAD (104 atoms): 5,865 s on 16 vCPUs (AMD EPYC).", "anneals by molecular dynamics, and relaxations with a learned potential, and not DFT (94 atoms): 144 s on one shared H100.", "relaxations with a learned potential, and not DFT (94 atoms): 2 s on one shared H100.", "rev-vdW-DF2 relaxation of a slab in our DFT code, 5 runs (94 atoms): 99 to 161 s each on 16 vCPUs (AMD EPYC).", "rev-vdW-DF2 single point on a slab in our DFT code, with a search for lower electronic states, 4 runs (94 to 111 atoms): 22 to 839 s each on 16 vCPUs (AMD EPYC, Intel Xeon).", "a search for a fragment's poses with the learned potential PET-MAD (101 atoms): 606 s on 16 vCPUs (AMD EPYC).", "a search for a step's saddles with the learned potential PET-MAD, 2 runs (101 to 111 atoms): 1,357 to 7,859 s each on 16 vCPUs (AMD EPYC).", "a search for a fragment's poses among spectators with the learned potential PET-MAD (111 atoms): 3,912 s on 16 vCPUs (Intel Xeon).", "rev-vdW-DF2 search for a saddle and its ends in our DFT code, with the learned potential PET-MAD choosing the steps (111 atoms): 2,425 s on 16 vCPUs (Intel Xeon).", "r²SCAN+rVV10 single point on a slab in our DFT code, with a search for lower electronic states, 2 runs (94 to 111 atoms): 263 to 638 s each on 16 vCPUs (Intel Xeon).", "optB88-vdW single point on a slab in our DFT code, with a search for lower electronic states, 2 runs (94 to 111 atoms): 56 to 153 s each on 16 vCPUs (AMD EPYC, Intel Xeon).", "RPBE single point on a slab in our DFT code, with a search for lower electronic states, 2 runs (94 to 111 atoms): 42 to 135 s each on 16 vCPUs (AMD EPYC, Intel Xeon).", "rev-vdW-DF2 force constants of an adsorbate by finite differences in our DFT code, 3 runs (111 atoms): 946 to 1,209 s each on 16 vCPUs (Intel Xeon)."]}